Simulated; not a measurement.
{"step": "cyclo[SiSiSi]* → SiSiSi*", "face": "Ru(0001)", "about": "Part of a survey of atoms and small clusters of C, B, Si and P, some with N or O, which a precursor or co-reactant might leave in the thermal atomic layer deposition of Ru on itself. The slab was cut from the crystal at rev-vdW-DF2's lattice (a = 2.711, c = 4.276 Å), and is 6.4 Å thick, with its lowest 50% of atoms held. In rev-vdW-DF2's tests of this slab with Cl, CO and an adatom, a finer k-mesh than the energies' moved an energy of adsorption by up to 0.01 eV (0.5%), a wider cell (where the site was the same) by 0.01 eV (0.6%), and more held layers by 0.07 eV (3.3%), where the percentages are of those energies' mean size.", "method": "Plane-wave PAW DFT in our DFT code. rev-vdW-DF2 made the structures and vibrations, from starts that learned potentials proposed, and r²SCAN+rVV10, optB88-vdW and RPBE are single points on those structures. optB88-vdW is close kin to rev-vdW-DF2, so their agreement shows little, and RPBE has no dispersion, so it binds large fragments too weakly. A star marks what is adsorbed. Each fragment is alone in its cell on a clean face, where a film that grows is crowded and rough. Energies are electronic, with no zero-point energy unless they say so. The slab is Ru64, with its lowest 32 atoms held, in a cell of 1.02 nm² by 22.5 Å, with a dipole correction. Its k-mesh is 2×2 shifted for structures and 3×3 shifted for energies, which are extrapolated from a Gaussian smearing of 0.2 eV. Each energy had a search for lower electronic states. rev-vdW-DF2's also tested for a magnet, and the other methods have spin only where it found one. Wavenumbers are with the slab held still, so by the reduced mass the stretch of a bond to one of its atoms is too low, by up to about half where that atom is much the lighter. Reactants and products are each at their lowest found, and apart, from runs that aren't among those timed here. Atoms count as bonded within 1.22 times the sum of their covalent radii plus 0.1 Å, and hollows of different stacking aren't told apart.", "search": "The learned potential PET-MAD began 18 scans and 40 guesses with the bonds half made, and refined the lowest, which it also tried at 24 other places. Another learned potential climbed from 32 copies of the lowest tops. DFT tried 2 of the lowest paths, and a lower one may exist. Moves between sites and conformers are taken to be faster than the step. One calculator jumped between all these structures, which is the likely cause of any warning on its trajectory's energy.", "known_errors": ["Against 15 barriers of small molecules on Ru, Rh, Ir and NiAl, derived from measurements (three are those of functionals that match molecular beams, one of them RPBE), the mean absolute error was 0.41 eV (46% of the mean size) in rev-vdW-DF2, 0.50 (55%) in r²SCAN+rVV10, 0.35 (39%) in optB88-vdW and 0.16 (18%) in RPBE. On average rev-vdW-DF2 put the 7 from the gas 0.56 eV (77%) too low, the 5 splittings on the surface 0.29 eV (31%) too low and the 3 recombinations 0.28 eV (22%) too high. In rev-vdW-DF2, 29 differences between them of over 0.2 eV (0.87 on average) were 58% off, and 86% had the right sign. So rev-vdW-DF2 missed our pass mark (0.2 eV and 25%, with differences under 50% off and 85% right in sign). RPBE met it. Trends between faces are barely tested. No measured case had a halogen, a precursor or a large ligand, or was on Mo or a silicide.", "No measured case had B, Si, P, a bare cluster or a C–C scission, and the error in an energy of formation grows with each atom.", "A random 162 steps were searched again on PET-MAD alone, about three times as hard and from another seed. In rev-vdW-DF2 its top was over 0.1 eV lower (about 14% of a typical barrier) in 24, and that much higher in 11. Only 10 of the lower ones were converged saddles that lead to the products, and those were at most 0.5 eV lower.", "As a test of the program alone, VASP made r²SCAN+rVV10 single points on the same structures for 1099 steps of smaller fragments without spin. Its barriers differed from our DFT code's by a mean 0.004 eV (0.6% of their mean size), and by at most 0.03."], "outcome": "The top is a saddle that was converged on DFT's forces, with a negative curvature along its mode. DFT relaxations from its two sides gave the structures before and after it. Those could stop at 0.05 eV/Å, so either may be a shelf and no true minimum.", "top_above_the_reactants_eV": {"rev-vdW-DF2": 0.37, "r²SCAN+rVV10": 0.47, "optB88-vdW": 0.33, "RPBE": 0.43, "range": "0.14 eV, 35% of their mean size (0.14 eV without RPBE)"}, "reaction_energy_eV": {"rev-vdW-DF2": 0.2, "r²SCAN+rVV10": 0.26, "optB88-vdW": 0.16, "RPBE": 0.28, "range": "0.12 eV, 53% of their mean size (0.10 eV without RPBE)", "signs": "agree"}, "rates": {"about": "By transition-state theory, at kT/h over the highest in free energy of the top and the two sides, with no tunnelling, diffusion or count of equivalent paths. Where two fragments meet, a constant is per site, and is to be multiplied by both coverages. The adsorbate's atoms vibrate harmonically on a rigid slab, with imaginary modes and those under 50 cm⁻¹ raised to that, which understates the entropy of what is loosely bound.", "°C": [200, 300, 400], "forward": {"rev-vdW-DF2_zero_point_change_to_the_top_eV": -0.01, "rev-vdW-DF2_prefactor_over_the_top_at_300_°C_per_s": "5.1e+12", "log10_rate_constant_per_s": {"rev-vdW-DF2": [8.8, 9.5, 10.0], "r²SCAN+rVV10": [7.8, 8.7, 9.3], "optB88-vdW": [9.3, 9.9, 10.4], "RPBE": [8.2, 9.0, 9.6], "range": [1.5, 1.2, 1.1], "range_without_RPBE": [1.5, 1.2, 1.1]}}, "backward": {"rev-vdW-DF2_zero_point_change_to_the_top_eV": -0.01, "rev-vdW-DF2_prefactor_over_the_top_at_300_°C_per_s": "3.1e+12", "log10_rate_constant_per_s": {"rev-vdW-DF2": [10.7, 11.0, 11.3], "r²SCAN+rVV10": [10.3, 10.7, 11.0], "optB88-vdW": [10.7, 11.0, 11.3], "RPBE": [10.9, 11.2, 11.4], "range": [0.6, 0.5, 0.4], "range_without_RPBE": [0.4, 0.3, 0.3]}}}, "in_rev-vdW-DF2": {"apart": {"cyclo[SiSiSi]*": "Si to 3 Ru (×3)", "SiSiSi*": "Si to 3 Ru (×3)"}, "along_the_path": {"before": {"eV_against_the_top_on_the_structures_mesh": -0.38, "parting_Si2–Si3_Å": 2.66, "bonded": "Si to 3 Ru (×3)"}, "top": {"eV_against_the_top_on_the_structures_mesh": 0.0, "parting_Si2–Si3_Å": 3.68, "bonded": "Si to 3 Ru (×3)"}, "after": {"eV_against_the_top_on_the_structures_mesh": -0.01, "parting_Si2–Si3_Å": 3.98, "bonded": "Si to 3 Ru (×3)"}}, "at_the_top": {"bonds_to_the_slab_Å": {"Si1–Ru(s)": [2.42, 2.47, 2.47], "Si2–Ru(s)": [2.35, 2.42, 2.74], "Si3–Ru(s)": [2.39, 2.39, 2.41]}, "own_bonds_Å": {"Si1–Si2": 2.65, "Si1–Si3": 2.73}, "bader_charge_e": 1.05, "bader_charges_e": {"Si1": 0.31, "Si2": 0.35, "Si3": 0.39}, "work_function_eV": {"clean": 5.3, "with_it": 5.21}, "d_band_centre_of_the_bonded_atoms_when_clean_eV": -1.46, "largest_move_of_a_slab_atom_Å": 0.12, "wavenumbers_cm-1": "67i 152 173 188 197 211 281 304 310", "structure_Å": "Si1 0.00 0.00 1.89; Si2 -2.43 -1.05 1.93; Si3 -1.25 2.43 1.81; Ru(s) -1.22 -0.75 -0.07; Ru(s) 1.51 -0.73 0.08; Ru(s) 0.19 1.63 0.04; Ru(s) -2.56 -3.05 0.06; Ru(s) -3.95 -0.72 0.07; Ru(s) -2.66 1.59 0.08; Ru(s) -1.20 4.06 0.06"}}, "doubts": ["Some of these results are doubtful; see the notes after them."], "notes_on_the_results": {"doubts": ["cyclo[SiSiSi]* has Si and Si 2.67 Å apart, well beyond a single bond, so they're neighbours with at most a weak bond, and parting them may be no more than a hop.", "SiSiSi* has Si and Si 2.73 Å apart, well beyond a single bond, so they're neighbours with at most a weak bond, and parting them may be no more than a hop."]}, "run_times": ["a search for a fragment's poses with the learned potential PET-MAD (67 atoms): 342 s on 16 vCPUs (Intel Xeon).", "a search for a step's saddles with the learned potential PET-MAD (67 atoms): 393 s on 16 vCPUs (AMD EPYC).", "rev-vdW-DF2 search for a saddle and its ends in our DFT code, with the learned potential PET-MAD choosing the steps, 2 runs (67 atoms): 209 to 415 s each on 16 vCPUs (AMD EPYC).", "rev-vdW-DF2 relaxation of a slab in our DFT code (64 atoms): 29 s on 16 vCPUs (AMD EPYC).", "rev-vdW-DF2 single point on a slab in our DFT code, with a search for lower electronic states, 3 runs (64 to 67 atoms): 16 to 310 s each on 16 vCPUs (AMD EPYC).", "r²SCAN+rVV10 single point on a slab in our DFT code, with a search for lower electronic states, 2 runs (64 to 67 atoms): 130 to 184 s each on 16 vCPUs (AMD EPYC, Intel Xeon).", "optB88-vdW single point on a slab in our DFT code, with a search for lower electronic states, 2 runs (64 to 67 atoms): 32 to 45 s each on 16 vCPUs (AMD EPYC).", "RPBE single point on a slab in our DFT code, with a search for lower electronic states, 2 runs (64 to 67 atoms): 24 to 68 s each on 16 vCPUs (AMD EPYC, Intel Xeon).", "searches for saddles and their ends with a learned potential, and not DFT (67 atoms): 11 s on one shared H100.", "rev-vdW-DF2 force constants of an adsorbate by finite differences in our DFT code (67 atoms): 217 s on 16 vCPUs (AMD EPYC)."]}